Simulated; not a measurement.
{"formula": "Sc2InSn", "space_group": "P4/mmm", "property": "magnetic ground state among collinear orders", "method": {"name": "r²SCAN", "program": "dft", "known_error": "On metals with no moment on V to Ni or in an f shell in our tests, it told rightly whether a magnet has a net moment or is an antiferromagnet in 4 of 7, gave moments to 7 of 18 that have no magnetic order, and made weak magnets' moments several times too large. Its competing phases and elements may have used any of our builds. Put on one zero, their energies agreed within 0.13 meV per atom in nine of ten, but about one magnetic run in fifty ended in another state."}, "notes": ["The moments are spins alone, and a site's is that within a sphere whose radius is about 0.4 of its atom's shortest bond.", "The values with spin–orbit coupling rest on a further run, with no atom moved and the spins started along c. All the others leave it out.", "r²SCAN can give a metal moments that are too large, or that the real one lacks, and can choose the wrong order."], "caution": "Some of these results are doubtful; see the notes after them.", "structure": {"cell": {"a": 4.527, "c": 4.368}, "sites": [["Sc", "2e", 0, 0.5, 0.5], ["In", "1a", 0, 0, 0], ["Sn", "1c", 0.5, 0.5, 0]], "relaxed_in": "r²SCAN", "starting_structure": "a calculated one from the Alexandria database"}, "values": {"magnetic_order": "antiferromagnetic", "kind_of_order_is_decided_in_this_method": false, "net_moment_μB_per_formula_unit": 0.0, "site_moments_μB": {"Sc": [0.49, -0.49]}, "with_spin_orbit": {"sizes_of_spin_moments_μB": {"Sc": 0.5}}, "without_it_on_the_same_k_points": {"sizes_of_spin_moments_μB": {"Sc": 0.5}}, "list_of_orders": [{"order": "the ground state's order (spins opposed in none of the Sc–Sc pairs at 3.19 Å and all at 4.39 Å)", "energy_meV_per_magnetic_atom": -5.6}, {"order": "spins opposed in none of the Sc–Sc pairs at 3.19 Å and half at 4.39 Å", "energy_meV_per_magnetic_atom": -4.7}, {"order": "parallel spins", "energy_meV_per_magnetic_atom": 0}, {"order": "spins opposed in 1/4 of the Sc–Sc pairs at 3.19 Å and all at 4.39 Å", "energy_meV_per_magnetic_atom": 28}]}, "ground_state": {"method": "r²SCAN", "program": "dft", "energy_above_hull_meV_per_atom": 61}, "notes_on_the_results": {"notes": ["By their coarse meshes of k-points, the list's energies can be several meV off.", "The magnetic order is undecided, since the lowest states are too close to rank with confidence. One of them has a net moment of 1.3 μB per formula unit, and the values are for another. Spins are parallel out to 3.20 Å, and opposed in all of the Sc–Sc pairs at 4.37 Å and in none at 4.53 Å. The spins form alternating (001) layers, 4.4 Å apart.", "This is the lowest state found from 12 collinear starts. The list's distances and energies, per Sc, are from rougher runs with fewer k-points, on the structure relaxed from parallel spins. With the two compared states relaxed and with the full k-points, this state lies 2.8 meV per Sc below parallel spins. The list leaves out further states, from +33 up."]}}